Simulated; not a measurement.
{"formula": "Al3Pu(BO3)4", "space_group": "C2", "property": "band gap", "method": {"name": "HSE06, without phonons or spin–orbit coupling", "program": "dft", "known_error": "We have no test on such magnets, and in our tests on four magnetic dioxides of actinides HSE06 missed the measured gap by 0.3 eV on average."}, "notes": ["The least direct gap is taken within one spin.", "HSE06's band edges were sought on its k-mesh, at points where the ground state's bands lie at or near their edges, and where its own levels pointed to a narrower gap. So a place that symmetry doesn't fix is usually taken from those bands, and is only rough.", "Spin–orbit coupling, which is left out, splits a partly filled f shell, and may change this gap markedly.", "Coordinates of k are in the reciprocal axes of the conventional cell.", "The remaining notes are on the crystal's structure and ground state.", "A partly filled 5f shell has several states in r²SCAN, and a calculation can end in one that is up to 0.1 eV per atom above the lowest, with another gap and another ranking of the magnetic orders. An order of the 5f electrons can distort a crystal far more here than it really does: in our tests it strained a cubic one by 3.5%.", "r²SCAN puts the filled 5f levels of plutonium too high and the empty ones too low, so the real gap may be much wider than r²SCAN's, as it was by 1.5 to 2 eV in our tests of three dioxides.", "r²SCAN can choose the wrong magnetic order, or give one to a crystal that really has none."], "caution": "The crystal's structure or ground state is in some doubt; see the notes after the results.", "values": {"band_gap_eV": 3.68, "gap_type": "indirect", "valence_top_at": "Γ", "conduction_bottom_at": "zone-boundary point k = (0, 0, 0.5)", "least_direct_gap_eV": 3.72, "least_direct_gap_at": "near k = (0.13, 0, 0.2)", "band_gap_with_spin_orbit_eV": null}, "structure": {"cell": {"a": 7.208, "b": 9.398, "c": 5.907, "beta": 113.07}, "sites": [["Al", "2a", 0, 0, 0], ["Al", "4c", 0.2235, 0.3326, 0.5613], ["Pu", "2a", 0, 0.5434, 0], ["B", "2b", 0, 0.0561, 0.5], ["B", "2b", 0, 0.6142, 0.5], ["B", "4c", 0.2231, 0.2742, 0.0611], ["O", "2b", 0, 0.2039, 0.5], ["O", "2b", 0, 0.466, 0.5], ["O", "4c", 0.074, 0.9815, 0.3501], ["O", "4c", 0.0959, 0.6826, 0.3726], ["O", "4c", 0.1777, 0.3467, 0.2328], ["O", "4c", 0.1977, 0.1317, 0.0247], ["O", "4c", 0.2089, 0.8538, 0.089]], "relaxed_in": "r²SCAN", "starting_structure": "a calculated one from the Alexandria database"}, "ground_state": {"method": "r²SCAN", "program": "dft", "energy_above_hull_meV_per_atom": 0, "band_gap_eV": 1.05, "band_gap_with_spin_orbit_eV": 0.94, "magnetic_order": "ferromagnetic", "kind_of_order_is_decided_in_this_method": false}, "notes_on_the_results": {"notes": ["Both edges belong to the majority spin.", "HSE06 with spin–orbit coupling isn't set up here for magnets. The change that the coupling makes in r²SCAN would leave a gap of 3.57 eV, but what it does to this partly filled shell there needn't hold in HSE06.", "The remaining notes are on the crystal's structure and ground state.", "The crystal's relaxation began in space group R32 with 20 atoms in the primitive cell, and didn't keep that symmetry.", "The ground state's moments on plutonium are the spins alone, without the orbital moments that spin–orbit coupling brings. The real moments on plutonium, and their order, may be quite different, or they may vanish.", "The magnetic order is undecided, since the lowest states are too close to rank with confidence."]}, "run_times": {"this_property": ["HSE06 single point with band energies, 2 runs (20 atoms, 45 k-points, bands at 6 k-points, spin-polarised): 3.6 to 4.4 min each on 16 vCPUs.", "PBEsol+U single point, 2 runs (20 atoms, 18 k-points, spin-polarised): 16 to 35 s each on 4 vCPUs (Intel Xeon).", "PBEsol+U search for the lowest filling of the orbitals (20 atoms, 18 k-points, spin-polarised, light settings): 69 s on 4 vCPUs (Intel Xeon).", "Together these used 2.3 vCPU-hours."]}}